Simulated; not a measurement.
{"formula": "CaGeO3", "space_group": "I4_1/a", "property": "point defect", "of": {"defect": "F on O's site", "site": ["O", "16f", 0.0677, 0.3332, 0.0331]}, "method": {"name": "r²SCAN supercell at one k-point, searched from several starting structures in PBEsol, corrected for its size, and set against HSE06's band edges", "program": "VASP 6.6.1, with our DFT code for the band edges and the permittivity, and pydefect 0.10.1 for the correction"}, "notes": ["The remaining notes are on the crystal's structure and ground state.", "The measured crystal that matches it was made under high pressure, and may be only metastable at normal pressure.", "The gap in r²SCAN is typically 20 to 30% too narrow, by our tests."], "caution": "Some of these results are doubtful; see the notes after them.", "structure": {"origin_choice": 2, "cell": {"a": 12.519, "c": 12.363}, "sites": [["Ca", "8c", 0, 0, 0], ["Ca", "8e", 0, 0.25, 0.373], ["Ca", "16f", 0.1244, 0.0034, 0.2473], ["Ge", "4a", 0, 0.25, 0.125], ["Ge", "4b", 0, 0.25, 0.625], ["Ge", "8d", 0, 0, 0.5], ["Ge", "16f", 0.1266, 0.0148, 0.7429], ["O", "16f", 0.0305, 0.0666, 0.8292], ["O", "16f", 0.0406, 0.1468, 0.5346], ["O", "16f", 0.0423, 0.4569, 0.3606], ["O", "16f", 0.0677, 0.3332, 0.0331], ["O", "16f", 0.1391, 0.4739, 0.5563], ["O", "16f", 0.1717, 0.0384, 0.0503]], "relaxed_in": "r²SCAN", "starting_structure": "a measured one from the Crystallography Open Database"}, "values": {"host_band_gap_eV": 4.58, "stable_charges": null, "transition_levels": [{"charges": "+1/0", "above_valence_band_eV": null, "below_conduction_band_eV": null}, {"charges": "0/-1", "above_valence_band_eV": null, "below_conduction_band_eV": null}], "formation_energy_with_fermi_level_at_valence_band_top_eV": {"+1": -2.31, "0": null, "-1": 6.08}, "formation_energy_with_fermi_level_in_mid_gap_eV": -0.03, "growth_for_these_energies": {"favours_the_defect": "most", "chemical_potentials_from_elements_at_0_K_eV": {"F": -4.23, "O": -2.8}, "in_equilibrium_with": ["elemental Ge", "solid CaGe₂O₅ from the Materials Project", "solid CaF₂ from the Materials Project"]}, "unpaired_electrons": {"+1": 0, "0": 1, "-1": 0}}, "ground_state": {"method": "r²SCAN", "program": "our DFT code", "energy_above_hull_meV_per_atom": 0, "magnetic_order": "none"}, "notes_on_the_results": {"notes": ["Charges from +1 to −1 were calculated, in a supercell of 80 atoms whose images lie 10.8 Å apart. There, at one mean-value k-point, away from Γ, VASP relaxed twelve defect structures with PBEsol, and then, with r²SCAN, the best at each charge that the defect held. A relaxation stops, often at its first step in the second functional, once it is predicted to gain under 4 meV more in the first or 8 meV in the second, and that gain is counted. One that runs out of steps may have up to 50 meV left. The size correction (after Kumagai and Oba) uses a static permittivity of 10.0 to 10.4 by axis. Of three sites it is on the one that is lowest at a charge of +1, by 0.60 and 0.77 eV in PBEsol. Its other charges were started only there, and on another site its levels may differ. Of the six sites that O has, only three were calculated.", "Aligned by the mean electrostatic potential, HSE06's valence-band top lies 0.81 eV below r²SCAN's, and its conduction-band bottom 0.34 eV above r²SCAN's, whose gap is 3.42 eV with the supercell's settings. Unless it is said below, a deep level stays put while those edges move, so its depth changes by that edge's shift.", "The charges' crossing (+1/−1) lies 4.19 eV above the valence-band top.", "At a charge of +1, it has 1 Ge at 1.90 Å and 3 Ca at 2.39 to 2.52 Å, where O had 1 Ge at 1.76 Å and 3 Ca at 2.29 to 2.35 Å. At a charge of −1, it has 4 Ca at 2.14 to 2.56 Å and 3 O at 2.38 to 2.54 Å, where O had 1 Ge at 1.76 Å and 3 Ca at 2.29 to 2.35 Å (of which 1 Ge is now 3.03 Å away), and lies 1.5 Å off the site. At a charge of 0 the defect has the localised electron. 40% of its orbital is on one Ge, with 42% in all on three O and 10% on one F nearby. The Ge's 3 bonds to O, of 1.73 Å, lengthen by 0.07 Å, and its bond to F, of 1.90 Å, lengthens by 0.54 Å. The Ge moves 0.19 Å relative to those neighbours.", "The following capture's numbers are only for information, and aren't settled, since the energy of one of its two charges isn't. At a charge of 0 the defect can capture a hole from the valence-band top, which frees 3.89 eV. The atoms then move, by 4.1 amu^½ Å in mass-weighted distance, and give 2.21 eV to phonons, so the emission peaks at 1.68 eV. Of that relaxation, 0.36 eV is the correction for the cell's size, mostly for the ions' polarisation beyond it. The motion and its forces are only those within the cell. By the forces that set off that motion, the phonons' mean energy is 48 meV, and so the Huang–Rhys factor is 46. That makes the band 0.77 eV wide at half its height in the cold, and 0.90 eV at 300 K. The two states' parabolas cross 0.32 eV up, which is the classical barrier to capture without light. Any error in HSE06's gap passes into these energies.", "At a charge of −1 the extra electrons spread widely from each of the search's usual starting structures that settled in PBEsol, whose conduction band lies too low. So three distorted starting structures were relaxed again at a k-point where that band lies 0.61 eV higher. The lowest structure that kept those electrons localised was relaxed in r²SCAN at the usual k-point, and kept them there too.", "At a charge of 0 the electron is loosely trapped. In our tests such ones came out up to 1.1 eV deeper than in HSE06, so that charge's energy and levels aren't settled.", "These numbers aren't settled, and are only for information. The charges that came out stable are +1, 0 and −1. With the Fermi level at the valence-band top, the formation energy came out at 1.58 eV at a charge of 0. A localised carrier's energy is from an orbital of the distorted cell without it, and moves with its band edge from r²SCAN to HSE06. Counted from the valence-band top, the runs put the level (+1/0) at 3.89 eV and the level (0/−1) at 4.50 eV.", "F₂ and O₂ are taken as no richer than at 1000 K and 1 bar, and all else is at 0 K. With the Fermi level less than 2.31 eV above the valence-band top its energy is below zero, so it would form until it had pushed the Fermi level back.", "Only the nearest neighbours are listed, so longer bonds may be left out. HSE06 often makes so wide a gap too narrow, by a few tenths of an eV or, in the widest, by over 2 eV, so levels may lie further from one edge or both than is given, and one just inside the true gap may be missed. The edges' error also passes into the formation energies of charged states, and of those with a shallow or localised carrier."], "on_the_method": {"known_error": "Twenty donors' levels were 0.15 eV from measured ones on average, but the seven deeper than 0.1 eV were 0.4 off and the worst 1.4; formation energies were 0.5 eV off for Schottky and Frenkel pairs, nearly all in halides, and a like calculation of neutral oxygen vacancies was 0.8 eV off."}}, "run_times": {"this_property": ["Our DFT code, r²SCAN single point (80 atoms, 16 k-points): 16 s on 16 vCPUs (AMD EPYC).", "Our DFT code, HSE06 single point (80 atoms, 4 k-points): 3.2 min on 32 vCPUs (AMD EPYC).", "Our DFT code, r²SCAN single point with band energies (80 atoms, 3×3×3 k-mesh, bands at 4 k-points): 24 s on 16 vCPUs (AMD EPYC).", "Our DFT code, r²SCAN DFPT Γ-point phonons, permittivity and Born charges with their ground state (80 atoms, 16 k-points, further k-points of its own for the field's response): 5.7 min on 16 vCPUs (AMD EPYC).", "pydefect, finite-size charge corrections, 15 runs: 2 to 3 s each on 4 vCPUs, summing to 31 s.", "Its runs, timed or not, include those on the perfect crystal, and any on an element, but not those behind its hull of competing phases."]}}